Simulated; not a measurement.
{"formula": "Ca5Ta4O15", "space_group": "P-3c1", "property": "refractive index and optical absorption", "method": {"name": "r²SCAN by independent particles, moved to HSE06's gap, without excitons, local fields, phonons or spin–orbit coupling", "program": "dft", "known_error": "In our tests on 54 crystals with direct gaps over 1.2 eV, it missed the refractive index measured below the gap by 3% on average, while Abbe numbers were about a quarter too high, and absorption near the edge was often only half the measured."}, "notes": ["The onsets share the error of HSE06's gap. In our tests on 35 oxides of early transition metals to which it gave over 4 eV, HSE06's gap was always wider than the measured one, mostly an edge of absorption, by 1.0 eV on average.", "The remaining notes are on the crystal's structure and ground state.", "In a wide-gap oxide of Ti, V, Nb, Ta, Mo or W, the gap in r²SCAN is typically 0 to 15% below the measured edge of absorption, by our tests."], "caution": "Some of these results are doubtful; see the notes after them.", "structure": {"cell": {"a": 5.506, "c": 22.698}, "sites": [["Ca", "2a", 0, 0, 0.25], ["Ca", "4d", "1/3", "2/3", 0.0194], ["Ca", "4d", "1/3", "2/3", 0.3671], ["Ta", "4c", 0, 0, 0.0927], ["Ta", "4d", "1/3", "2/3", 0.198], ["O", "6f", 0.4251, 0, 0.25], ["O", "12g", 0.0657, 0.3339, 0.444], ["O", "12g", 0.0823, 0.3248, 0.6549]], "relaxed_in": "r²SCAN", "starting_structure": "a guess, made by putting other elements into another crystal's structure, and relaxing or resizing it with learned potentials"}, "values": {"refractive_index_at_long_wavelengths": 2.02, "electronic_permittivity": 4.09, "refractive_index_at_589_nm": 2.07, "refractive_index_at_589_nm_by_polarisation": {"across c": 2.1, "along c": 2.0}, "birefringence_at_long_wavelengths": 0.094, "birefringence_at_589_nm": 0.1, "abbe_number": 34, "onset_of_direct_absorption_at_1_per_μm_eV": 5.38, "onset_above_band_gap_eV": 0.12, "onset_of_direct_absorption_at_10_per_μm_eV": 5.61, "direct_absorption_at_589_nm_per_μm": 0, "efficiency_of_an_ideal_solar_cell_0.5_μm_thick_by_direct_absorption_percent": 0.0}, "ground_state": {"method": "r²SCAN", "program": "dft", "energy_above_hull_meV_per_atom": 3, "magnetic_order": "none"}, "notes_on_the_results": {"notes": ["Every transition is moved up by 1.03 eV, which makes the least direct gap 5.32 eV, as in HSE06. The band gap in HSE06 is 5.26 eV, and without phonons nothing is absorbed between the two.", "The transition across r²SCAN's least direct gap, at Γ, is forbidden or nearly so: its Kane energy 2|p|²/m is under 0.01 eV. The first transition at that point whose mean Kane energy is 1 eV or more lies 0.24 eV higher.", "The polarisations' onsets lie close together: their spread, from where one reaches 1 per μm to where all do, is 0.03 eV.", "Up to 12 eV, the mean ε₂, smoothed, has peaks of 6.8 at 7.5 eV and 5.0 at 10.8 eV.", "Spin–orbit coupling, which is left out, narrows the least direct gap by 0.08 eV, and may move the onsets by as much.", "The remaining notes are on the crystal's structure and ground state.", "Learned potentials relaxed some other structures of this formula and put them higher, and DFT didn't calculate them, so one may still be lower."]}, "run_times": {"this_property": ["HSE06 single point with band energies (48 atoms, 16 k-points, bands at 6 k-points): 60 s on 32 vCPUs (AMD EPYC).", "r²SCAN single point with independent-particle optics, 2 runs (48 atoms, 36 k-points): 24 s (1 k-point for the optics, 169 empty bands) and 6.4 min (223 empty bands) on 16 vCPUs (AMD EPYC).", "Together these used 2.3 vCPU-hours."]}}